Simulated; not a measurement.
{"material": "amorphous LaYO₃ on GaN", "family": "amorphous insulators on GaN and silicon carbide", "design": {"channel": "GaN", "host": "Y", "guest": "La", "share": 0.5, "nitrogen": 0}, "what": "one periodic stack of amorphous LaYO₃ and GaN(0001), with two interfaces", "formula": "Ga120La20Y20H18N120O69", "method": "Quenched from the melt with the learned potential PET-MAD, and partly relaxed in r²SCAN with the channel's inner planes held. The barriers use this stack's line-up, HSE06 edges for the channel, and dielectric-dependent PBE0 edges for the vibrating glass. The channel is two mirrored halves, whose backs are capped with hydrogen and face each other across a gap.", "check_against_measurements": {"summary": "Barriers for holes were compared with 18 photoemission values from three groups, mostly of simple oxides on GaN. A change of insulator within one group's values was 0.63 eV off, against 1.03 eV for predicting no change, but among the metal oxides alone it was hardly better than predicting no change. Barriers for electrons failed the same check (1.6 eV off, no better than no change), and oxynitrides, the interface's own dipole and the other properties are unchecked.", "properties": {"barrier for holes": {"bar": "missed, with an error in a change of 0.63 eV, where 0.5 was allowed and predicting no change gives 1.03", "least_change_taken_as_resolved": "0.65 eV"}}, "failed": {"barrier for electrons": "an error in a change of 1.63 eV, against a bar of 0.50 and 1.60 for predicting no change"}}, "caveats": ["The hybrid's gaps of these glasses can miss those of real films by about 2 eV either way. Silica's is 9.9 eV against a measured 8.9 (Afanas'ev and Stesmans, 2000), and MgO's barriers on GaN are 2.3 eV for holes and 0.1 for electrons, against a measured 1.2 and 2.8 (Supardan and colleagues, 2019)."], "caution": "Some of these results are doubtful; see the notes after them.", "against_photoemission": "This very pair wasn't compared. In the check's La₂O₃ on GaN, the barrier for holes is 0.97 eV below one group's measured value. This design may miss by another amount.", "quench_ps": 13.8, "barriers_ev": {"electrons": 2.208, "holes": 0.024}, "r2scan_gap_at_one_k_point_ev": 1.752, "largest_force_left_ev_angstrom": 0.12, "structure_from_learned_potential": {"lattice_angstrom": [[9.567, 5.524, 0.0], [-9.567, 5.524, 0.0], [0.0, 0.0, 47.019]], "sites_fractional": [["Ga", 0.0028, 0.5017, 0.5873], ["Ga", 0.1607, 0.8295, 0.5959], ["Ga", 0.0, 0.0029, 0.6004], ["Ga", 0.1702, 0.3369, 0.5992], ["Ga", 0.3371, 0.6688, 0.5955], ["Ga", 0.3357, 0.1687, 0.6013], ["Ga", 0.5033, 0.498, 0.5986], ["Ga", 0.6709, 0.8307, 0.5993], ["Ga", 0.4998, 0.997, 0.5894], ["Ga", 0.6687, 0.3289, 0.5977], ["Ga", 0.8326, 0.6678, 0.5875], ["Ga", 0.8272, 0.1578, 0.5973], ["N", 0.1694, 0.6681, 0.5812], ["N", 0.3312, 0.9984, 0.5844], ["N", 0.1681, 0.1676, 0.5852], ["N", 0.3366, 0.5003, 0.5837], ["N", 0.5072, 0.8338, 0.5823], ["N", 0.5026, 0.3308, 0.5842], ["N", 0.6643, 0.6642, 0.5822], ["N", 0.8347, 0.9968, 0.5835], ["N", 0.6663, 0.1644, 0.5819], ["N", 0.8337, 0.4998, 0.582], ["N", 0.9988, 0.8374, 0.5822], ["N", 0.9977, 0.3306, 0.5839], ["Ga", 0.1694, 0.669, 0.5397], ["Ga", 0.3323, 0.0015, 0.5414], ["Ga", 0.1669, 0.1665, 0.5431], ["Ga", 0.3336, 0.4989, 0.5421], ["Ga", 0.5018, 0.8324, 0.5406], ["Ga", 0.4993, 0.3326, 0.5426], ["Ga", 0.6632, 0.6663, 0.5406], ["Ga", 0.8338, 0.9986, 0.5423], ["Ga", 0.6683, 0.1678, 0.5404], ["Ga", 0.8313, 0.4982, 0.5393], ["Ga", 0.0016, 0.8369, 0.5404], ["Ga", 0.0003, 0.3298, 0.541], ["N", 0.0, 0.5, 0.5279], ["N", 0.1667, 0.8333, 0.5279], ["N", 0.0, 0.0, 0.5279], ["N", 0.1667, 0.3333, 0.5279], ["N", 0.3333, 0.6667, 0.5279], ["N", 0.3333, 0.1667, 0.5279], ["N", 0.5, 0.5, 0.5279], ["N", 0.6667, 0.8333, 0.5279], ["N", 0.5, 0.0, 0.5279], ["N", 0.6667, 0.3333, 0.5279], ["N", 0.8333, 0.6667, 0.5279], ["N", 0.8333, 0.1667, 0.5279], ["Ga", 0.0, 0.5, 0.4863], ["Ga", 0.1667, 0.8333, 0.4863], ["Ga", 0.0, 0.0, 0.4863], ["Ga", 0.1667, 0.3333, 0.4863], ["Ga", 0.3333, 0.6667, 0.4863], ["Ga", 0.3333, 0.1667, 0.4863], ["Ga", 0.5, 0.5, 0.4863], ["Ga", 0.6667, 0.8333, 0.4863], ["Ga", 0.5, 0.0, 0.4863], ["Ga", 0.6667, 0.3333, 0.4863], ["Ga", 0.8333, 0.6667, 0.4863], ["Ga", 0.8333, 0.1667, 0.4863], ["N", 0.1667, 0.6667, 0.4726], ["N", 0.3333, 1.0, 0.4726], ["N", 0.1667, 0.1667, 0.4726], ["N", 0.3333, 0.5, 0.4726], ["N", 0.5, 0.8333, 0.4726], ["N", 0.5, 0.3333, 0.4726], ["N", 0.6667, 0.6667, 0.4726], ["N", 0.8333, 1.0, 0.4726], ["N", 0.6667, 0.1667, 0.4726], ["N", 0.8333, 0.5, 0.4726], ["N", 0.0, 0.8333, 0.4726], ["N", 1.0, 0.3333, 0.4726], ["Ga", 0.1667, 0.6667, 0.431], ["Ga", 0.3333, 1.0, 0.431], ["Ga", 0.1667, 0.1667, 0.431], ["Ga", 0.3333, 0.5, 0.431], ["Ga", 0.5, 0.8333, 0.431], ["Ga", 0.5, 0.3333, 0.431], ["Ga", 0.6667, 0.6667, 0.431], ["Ga", 0.8333, 1.0, 0.431], ["Ga", 0.6667, 0.1667, 0.431], ["Ga", 0.8333, 0.5, 0.431], ["Ga", 0.0, 0.8333, 0.431], ["Ga", 1.0, 0.3333, 0.431], ["N", 0.0, 0.5, 0.4174], ["N", 0.1667, 0.8333, 0.4174], ["N", 0.0, 0.0, 0.4174], ["N", 0.1667, 0.3333, 0.4174], ["N", 0.3333, 0.6667, 0.4174], ["N", 0.3333, 0.1667, 0.4174], ["N", 0.5, 0.5, 0.4174], ["N", 0.6667, 0.8333, 0.4174], ["N", 0.5, 0.0, 0.4174], ["N", 0.6667, 0.3333, 0.4174], ["N", 0.8333, 0.6667, 0.4174], ["N", 0.8333, 0.1667, 0.4174], ["Ga", 0.0, 0.5, 0.3758], ["Ga", 0.1667, 0.8333, 0.3758], ["Ga", 0.0, 0.0, 0.3758], ["Ga", 0.1667, 0.3333, 0.3758], ["Ga", 0.3333, 0.6667, 0.3758], ["Ga", 0.3333, 0.1667, 0.3758], ["Ga", 0.5, 0.5, 0.3758], ["Ga", 0.6667, 0.8333, 0.3758], ["Ga", 0.5, 0.0, 0.3758], ["Ga", 0.6667, 0.3333, 0.3758], ["Ga", 0.8333, 0.6667, 0.3758], ["Ga", 0.8333, 0.1667, 0.3758], ["N", 0.1667, 0.6667, 0.3622], ["N", 0.3333, 1.0, 0.3622], ["N", 0.1667, 0.1667, 0.3622], ["N", 0.3333, 0.5, 0.3622], ["N", 0.5, 0.8333, 0.3622], ["N", 0.5, 0.3333, 0.3622], ["N", 0.6667, 0.6667, 0.3622], ["N", 0.8333, 1.0, 0.3622], ["N", 0.6667, 0.1667, 0.3622], ["N", 0.8333, 0.5, 0.3622], ["N", 0.0, 0.8333, 0.3622], ["N", 1.0, 0.3333, 0.3622], ["H", 0.3333, 1.0, 0.3405], ["H", 0.1667, 0.1667, 0.3405], ["H", 0.3333, 0.5, 0.3405], ["H", 0.5, 0.8333, 0.3405], ["H", 0.6667, 0.6667, 0.3405], ["H", 0.6667, 0.1667, 0.3405], ["H", 0.8333, 0.5, 0.3405], ["H", 0.0, 0.8333, 0.3405], ["H", 1.0, 0.3333, 0.3405], ["Ga", 0.0036, 0.5042, 0.0004], ["Ga", 0.1671, 0.837, 0.9972], ["Ga", 0.0012, 1.0, 0.0103], ["Ga", 0.1653, 0.3323, 0.9999], ["Ga", 0.3347, 0.6657, 0.0072], ["Ga", 0.3417, 0.1698, 0.9985], ["Ga", 0.5068, 0.496, 0.9975], ["Ga", 0.6628, 0.828, 0.998], ["Ga", 0.4946, 0.996, 0.9987], ["Ga", 0.6817, 0.3294, 0.0012], ["Ga", 0.8321, 0.6712, 0.9993], ["Ga", 0.8347, 0.1603, 0.9995], ["N", 0.1706, 0.6729, 0.0138], ["N", 0.3311, 0.0, 0.0131], ["N", 0.1719, 0.1685, 0.0136], ["N", 0.3372, 0.4976, 0.0126], ["N", 0.5007, 0.8334, 0.0139], ["N", 0.5092, 0.3325, 0.0131], ["N", 0.6639, 0.6644, 0.0133], ["N", 0.8297, 0.9925, 0.0147], ["N", 0.6664, 0.1554, 0.0141], ["N", 0.8384, 0.5067, 0.0137], ["N", 0.002, 0.832, 0.0145], ["N", 0.9989, 0.3329, 0.0134], ["Ga", 0.1657, 0.6679, 0.0558], ["Ga", 0.333, 1.0, 0.0545], ["Ga", 0.1704, 0.1694, 0.0562], ["Ga", 0.3348, 0.4985, 0.0555], ["Ga", 0.5021, 0.8357, 0.0558], ["Ga", 0.5017, 0.3335, 0.0547], ["Ga", 0.6661, 0.6663, 0.0546], ["Ga", 0.83, 0.9991, 0.0564], ["Ga", 0.6662, 0.1649, 0.0552], ["Ga", 0.8336, 0.5009, 0.0552], ["Ga", 0.0002, 0.83, 0.0563], ["Ga", 0.9992, 0.3331, 0.055], ["N", 0.0, 0.5, 0.0688], ["N", 0.1667, 0.8333, 0.0688], ["N", 0.0, 0.0, 0.0688], ["N", 0.1667, 0.3333, 0.0688], ["N", 0.3333, 0.6667, 0.0688], ["N", 0.3333, 0.1667, 0.0688], ["N", 0.5, 0.5, 0.0688], ["N", 0.6667, 0.8333, 0.0688], ["N", 0.5, 0.0, 0.0688], ["N", 0.6667, 0.3333, 0.0688], ["N", 0.8333, 0.6667, 0.0688], ["N", 0.8333, 0.1667, 0.0688], ["Ga", 0.0, 0.5, 0.1105], ["Ga", 0.1667, 0.8333, 0.1105], ["Ga", 0.0, 0.0, 0.1105], ["Ga", 0.1667, 0.3333, 0.1105], ["Ga", 0.3333, 0.6667, 0.1105], ["Ga", 0.3333, 0.1667, 0.1105], ["Ga", 0.5, 0.5, 0.1105], ["Ga", 0.6667, 0.8333, 0.1105], ["Ga", 0.5, 0.0, 0.1105], ["Ga", 0.6667, 0.3333, 0.1105], ["Ga", 0.8333, 0.6667, 0.1105], ["Ga", 0.8333, 0.1667, 0.1105], ["N", 0.1667, 0.6667, 0.1241], ["N", 0.3333, 1.0, 0.1241], ["N", 0.1667, 0.1667, 0.1241], ["N", 0.3333, 0.5, 0.1241], ["N", 0.5, 0.8333, 0.1241], ["N", 0.5, 0.3333, 0.1241], ["N", 0.6667, 0.6667, 0.1241], ["N", 0.8333, 1.0, 0.1241], ["N", 0.6667, 0.1667, 0.1241], ["N", 0.8333, 0.5, 0.1241], ["N", 0.0, 0.8333, 0.1241], ["N", 1.0, 0.3333, 0.1241], ["Ga", 0.1667, 0.6667, 0.1657], ["Ga", 0.3333, 1.0, 0.1657], ["Ga", 0.1667, 0.1667, 0.1657], ["Ga", 0.3333, 0.5, 0.1657], ["Ga", 0.5, 0.8333, 0.1657], ["Ga", 0.5, 0.3333, 0.1657], ["Ga", 0.6667, 0.6667, 0.1657], ["Ga", 0.8333, 1.0, 0.1657], ["Ga", 0.6667, 0.1667, 0.1657], ["Ga", 0.8333, 0.5, 0.1657], ["Ga", 0.0, 0.8333, 0.1657], ["Ga", 1.0, 0.3333, 0.1657], ["N", 0.0, 0.5, 0.1793], ["N", 0.1667, 0.8333, 0.1793], ["N", 0.0, 0.0, 0.1793], ["N", 0.1667, 0.3333, 0.1793], ["N", 0.3333, 0.6667, 0.1793], ["N", 0.3333, 0.1667, 0.1793], ["N", 0.5, 0.5, 0.1793], ["N", 0.6667, 0.8333, 0.1793], ["N", 0.5, 0.0, 0.1793], ["N", 0.6667, 0.3333, 0.1793], ["N", 0.8333, 0.6667, 0.1793], ["N", 0.8333, 0.1667, 0.1793], ["Ga", 0.0, 0.5, 0.2209], ["Ga", 0.1667, 0.8333, 0.2209], ["Ga", 0.0, 0.0, 0.2209], ["Ga", 0.1667, 0.3333, 0.2209], ["Ga", 0.3333, 0.6667, 0.2209], ["Ga", 0.3333, 0.1667, 0.2209], ["Ga", 0.5, 0.5, 0.2209], ["Ga", 0.6667, 0.8333, 0.2209], ["Ga", 0.5, 0.0, 0.2209], ["Ga", 0.6667, 0.3333, 0.2209], ["Ga", 0.8333, 0.6667, 0.2209], ["Ga", 0.8333, 0.1667, 0.2209], ["N", 0.1667, 0.6667, 0.2346], ["N", 0.3333, 1.0, 0.2346], ["N", 0.1667, 0.1667, 0.2346], ["N", 0.3333, 0.5, 0.2346], ["N", 0.5, 0.8333, 0.2346], ["N", 0.5, 0.3333, 0.2346], ["N", 0.6667, 0.6667, 0.2346], ["N", 0.8333, 1.0, 0.2346], ["N", 0.6667, 0.1667, 0.2346], ["N", 0.8333, 0.5, 0.2346], ["N", 0.0, 0.8333, 0.2346], ["N", 1.0, 0.3333, 0.2346], ["H", 0.3333, 1.0, 0.2563], ["H", 0.1667, 0.1667, 0.2563], ["H", 0.3333, 0.5, 0.2563], ["H", 0.5, 0.8333, 0.2563], ["H", 0.6667, 0.6667, 0.2563], ["H", 0.6667, 0.1667, 0.2563], ["H", 0.8333, 0.5, 0.2563], ["H", 0.0, 0.8333, 0.2563], ["H", 1.0, 0.3333, 0.2563], ["O", 0.5819, 0.1855, 0.8405], ["Y", 0.012, 0.5877, 0.7081], ["Y", 0.3079, 0.6876, 0.9024], ["Y", 0.9557, 0.6353, 0.9339], ["La", 0.5037, 0.9208, 0.725], ["La", 0.4329, 0.3678, 0.8001], ["O", 0.691, 0.7067, 0.8656], ["La", 0.684, 0.6579, 0.7377], ["O", 0.7422, 0.4975, 0.9147], ["O", 0.919, 0.2577, 0.8296], ["O", 0.1436, 0.3237, 0.8959], ["La", 0.387, 0.5766, 0.6669], ["Y", 0.316, 0.0036, 0.9305], ["O", 0.3625, 0.189, 0.9595], ["O", 0.5384, 0.8724, 0.8932], ["O", 0.1643, 0.3565, 0.6378], ["O", 0.8414, 0.7133, 0.9611], ["O", 0.1899, 0.1018, 0.9141], ["O", 0.8568, 0.5565, 0.6708], ["O", 0.1421, 0.8495, 0.9587], ["Y", 0.3585, 0.3165, 0.7304], ["O", 0.9699, 0.1193, 0.7783], ["O", 0.285, 0.6155, 0.8602], ["O", 0.7866, 0.803, 0.7821], ["O", 0.714, 0.3311, 0.6344], ["O", 0.6527, 0.1627, 0.7757], ["O", 0.8152, 0.1439, 0.6354], ["O", 0.1913, 0.3689, 0.7513], ["O", 0.2082, 0.5805, 0.7939], ["O", 0.999, 0.9917, 0.6396], ["La", 0.0573, 0.9086, 0.7286], ["O", 0.6019, 0.9268, 0.8311], ["O", 0.604, 0.4171, 0.7179], ["La", 0.9838, 0.3359, 0.9364], ["O", 0.6389, 0.8223, 0.96], ["O", 0.527, 0.5095, 0.6369], ["La", 0.9886, 0.9637, 0.9379], ["O", 0.9732, 0.1925, 0.6823], ["O", 0.7343, 0.0053, 0.7295], ["O", 0.8625, 0.1284, 0.9622], ["O", 0.4653, 0.9778, 0.9602], ["O", 0.4721, 0.5104, 0.7573], ["O", 0.1643, 0.5791, 0.6775], ["La", 0.7624, 0.9733, 0.671], ["Y", 0.7691, 0.3238, 0.8142], ["Y", 0.1698, 0.1881, 0.6649], ["O", 0.0692, 0.5691, 0.9016], ["O", 0.9948, 0.9885, 0.8487], ["Y", 0.2682, 0.8028, 0.6625], ["O", 0.9276, 0.4113, 0.7774], ["O", 0.3484, 0.7087, 0.6325], ["O", 0.8689, 0.472, 0.8521], ["O", 0.6941, 0.4619, 0.7881], ["O", 0.0372, 0.533, 0.9625], ["O", 0.6828, 0.8094, 0.6371], ["La", 0.4479, 0.5247, 0.8642], ["O", 0.311, 0.8712, 0.8319], ["O", 0.4842, 0.9312, 0.6787], ["Y", 0.5818, 0.3246, 0.9393], ["O", 0.8749, 0.356, 0.7122], ["Y", 0.3269, 0.6016, 0.7526], ["La", 0.6598, 0.0256, 0.9317], ["O", 0.4104, 0.208, 0.7625], ["Y", 0.0846, 0.3431, 0.7973], ["La", 0.717, 0.9811, 0.7854], ["Y", 0.3918, 0.7266, 0.8194], ["La", 0.0629, 0.7401, 0.8643], ["Y", 0.0571, 0.652, 0.7786], ["O", 0.1647, 0.8951, 0.7713], ["O", 0.5311, 0.1466, 0.9071], ["La", 0.5845, 0.3786, 0.6665], ["O", 0.5193, 0.4784, 0.9586], ["O", 0.3609, 0.3704, 0.685], ["La", 0.1996, 0.172, 0.8647], ["O", 0.8095, 0.9338, 0.9126], ["O", 0.5797, 0.4356, 0.8412], ["Y", 0.3088, 0.3438, 0.9291], ["O", 0.9831, 0.7993, 0.9049], ["O", 0.1086, 0.8177, 0.6908], ["O", 0.8994, 0.6323, 0.7426], ["O", 0.2749, 0.1197, 0.8194], ["Y", 0.006, 0.3833, 0.8687], ["O", 0.1559, 0.1289, 0.7127], ["O", 0.2369, 0.347, 0.8302], ["Y", 0.9348, 0.7729, 0.6604], ["La", 0.0422, 0.9674, 0.8017], ["Y", 0.6536, 0.3535, 0.875], ["La", 0.9387, 0.359, 0.6585], ["Y", 0.7329, 0.6382, 0.8187], ["O", 0.8506, 0.8299, 0.6978], ["La", 0.7704, 0.9376, 0.8652], ["O", 0.3422, 0.1758, 0.6398], ["O", 0.5089, 0.6112, 0.816], ["O", 0.4138, 0.5734, 0.9143], ["Y", 0.4747, 0.9917, 0.8649], ["O", 0.1852, 0.676, 0.7389], ["O", 0.9701, 0.7302, 0.8171], ["La", 0.4003, 0.036, 0.7937], ["O", 0.1633, 0.3254, 0.9615], ["O", 0.8364, 0.2388, 0.8968], ["O", 0.7334, 0.313, 0.9644], ["O", 0.1142, 0.7935, 0.6327], ["La", 0.6549, 0.6763, 0.9255], ["O", 0.2782, 0.8715, 0.8926], ["O", 0.4684, 0.8281, 0.7734], ["La", 0.969, 0.2163, 0.7305], ["O", 0.4804, 0.6982, 0.7144], ["O", 0.4561, 0.3506, 0.8954], ["Y", 0.7305, 0.3686, 0.7491]]}, "structure_after_r2scan": {"lattice_angstrom": [[9.567, 5.524, 0.0], [-9.567, 5.524, 0.0], [0.0, 0.0, 47.019]], "sites_fractional": [["Ga", 0.0024, 0.5037, 0.5889], ["Ga", 0.1544, 0.827, 0.5964], ["Ga", 0.002, 0.0059, 0.5992], ["Ga", 0.1662, 0.3375, 0.5995], ["Ga", 0.3356, 0.6709, 0.5963], ["Ga", 0.3338, 0.1714, 0.6014], ["Ga", 0.4991, 0.5003, 0.599], ["Ga", 0.6769, 0.8322, 0.6002], ["Ga", 0.4983, 0.9965, 0.5915], ["Ga", 0.6664, 0.3296, 0.5982], ["Ga", 0.8339, 0.6689, 0.589], ["Ga", 0.8234, 0.156, 0.5976], ["N", 0.1684, 0.669, 0.5811], ["N", 0.3286, 0.9973, 0.5853], ["N", 0.169, 0.1719, 0.5845], ["N", 0.3326, 0.5018, 0.5838], ["N", 0.5095, 0.8348, 0.5834], ["N", 0.5016, 0.3336, 0.5844], ["N", 0.6644, 0.6642, 0.5825], ["N", 0.8352, 0.9989, 0.5831], ["N", 0.663, 0.1644, 0.5821], ["N", 0.8327, 0.5001, 0.5821], ["N", 0.9972, 0.8392, 0.5813], ["N", 0.9937, 0.3305, 0.584], ["Ga", 0.1689, 0.6687, 0.5402], ["Ga", 0.332, 0.0012, 0.5422], ["Ga", 0.1672, 0.1674, 0.5431], ["Ga", 0.333, 0.4992, 0.5425], ["Ga", 0.5025, 0.8329, 0.5416], ["Ga", 0.4993, 0.3332, 0.543], ["Ga", 0.6636, 0.6663, 0.5412], ["Ga", 0.8338, 0.9989, 0.5424], ["Ga", 0.6675, 0.1674, 0.541], ["Ga", 0.8314, 0.4985, 0.54], ["Ga", 0.0009, 0.8365, 0.5405], ["Ga", 0.9997, 0.3302, 0.5416], ["N", 0.0, 0.5, 0.5279], ["N", 0.1667, 0.8333, 0.5279], ["N", 0.0, 0.0, 0.5279], ["N", 0.1667, 0.3333, 0.5279], ["N", 0.3333, 0.6667, 0.5279], ["N", 0.3333, 0.1667, 0.5279], ["N", 0.5, 0.5, 0.5279], ["N", 0.6667, 0.8333, 0.5279], ["N", 0.5, 0.0, 0.5279], ["N", 0.6667, 0.3333, 0.5279], ["N", 0.8333, 0.6667, 0.5279], ["N", 0.8333, 0.1667, 0.5279], ["Ga", 0.0, 0.5, 0.4863], ["Ga", 0.1667, 0.8333, 0.4863], ["Ga", 0.0, 0.0, 0.4863], ["Ga", 0.1667, 0.3333, 0.4863], ["Ga", 0.3333, 0.6667, 0.4863], ["Ga", 0.3333, 0.1667, 0.4863], ["Ga", 0.5, 0.5, 0.4863], ["Ga", 0.6667, 0.8333, 0.4863], ["Ga", 0.5, 0.0, 0.4863], ["Ga", 0.6667, 0.3333, 0.4863], ["Ga", 0.8333, 0.6667, 0.4863], ["Ga", 0.8333, 0.1667, 0.4863], ["N", 0.1667, 0.6667, 0.4726], ["N", 0.3333, 1.0, 0.4726], ["N", 0.1667, 0.1667, 0.4726], ["N", 0.3333, 0.5, 0.4726], ["N", 0.5, 0.8333, 0.4726], ["N", 0.5, 0.3333, 0.4726], ["N", 0.6667, 0.6667, 0.4726], ["N", 0.8333, 1.0, 0.4726], ["N", 0.6667, 0.1667, 0.4726], ["N", 0.8333, 0.5, 0.4726], ["N", 0.0, 0.8333, 0.4726], ["N", 1.0, 0.3333, 0.4726], ["Ga", 0.1667, 0.6667, 0.431], ["Ga", 0.3333, 1.0, 0.431], ["Ga", 0.1667, 0.1667, 0.431], ["Ga", 0.3333, 0.5, 0.431], ["Ga", 0.5, 0.8333, 0.431], ["Ga", 0.5, 0.3333, 0.431], ["Ga", 0.6667, 0.6667, 0.431], ["Ga", 0.8333, 1.0, 0.431], ["Ga", 0.6667, 0.1667, 0.431], ["Ga", 0.8333, 0.5, 0.431], ["Ga", 0.0, 0.8333, 0.431], ["Ga", 1.0, 0.3333, 0.431], ["N", 0.0, 0.5, 0.4174], ["N", 0.1667, 0.8333, 0.4174], ["N", 0.0, 0.0, 0.4174], ["N", 0.1667, 0.3333, 0.4174], ["N", 0.3333, 0.6667, 0.4174], ["N", 0.3333, 0.1667, 0.4174], ["N", 0.5, 0.5, 0.4174], ["N", 0.6667, 0.8333, 0.4174], ["N", 0.5, 0.0, 0.4174], ["N", 0.6667, 0.3333, 0.4174], ["N", 0.8333, 0.6667, 0.4174], ["N", 0.8333, 0.1667, 0.4174], ["Ga", 0.0, 0.5, 0.3758], ["Ga", 0.1667, 0.8333, 0.3758], ["Ga", 0.0, 0.0, 0.3758], ["Ga", 0.1667, 0.3333, 0.3758], ["Ga", 0.3333, 0.6667, 0.3758], ["Ga", 0.3333, 0.1667, 0.3758], ["Ga", 0.5, 0.5, 0.3758], ["Ga", 0.6667, 0.8333, 0.3758], ["Ga", 0.5, 0.0, 0.3758], ["Ga", 0.6667, 0.3333, 0.3758], ["Ga", 0.8333, 0.6667, 0.3758], ["Ga", 0.8333, 0.1667, 0.3758], ["N", 0.1667, 0.6667, 0.3622], ["N", 0.3333, 1.0, 0.3622], ["N", 0.1667, 0.1667, 0.3622], ["N", 0.3333, 0.5, 0.3622], ["N", 0.5, 0.8333, 0.3622], ["N", 0.5, 0.3333, 0.3622], ["N", 0.6667, 0.6667, 0.3622], ["N", 0.8333, 1.0, 0.3622], ["N", 0.6667, 0.1667, 0.3622], ["N", 0.8333, 0.5, 0.3622], ["N", 0.0, 0.8333, 0.3622], ["N", 1.0, 0.3333, 0.3622], ["H", 0.3333, 1.0, 0.3405], ["H", 0.1667, 0.1667, 0.3405], ["H", 0.3333, 0.5, 0.3405], ["H", 0.5, 0.8333, 0.3405], ["H", 0.6667, 0.6667, 0.3405], ["H", 0.6667, 0.1667, 0.3405], ["H", 0.8333, 0.5, 0.3405], ["H", 0.0, 0.8333, 0.3405], ["H", 1.0, 0.3333, 0.3405], ["Ga", 0.002, 0.5052, 1.0], ["Ga", 0.1652, 0.8377, 0.9969], ["Ga", 1.0, 0.0, 0.0094], ["Ga", 0.1626, 0.3327, 0.9997], ["Ga", 0.3341, 0.6671, 0.0062], ["Ga", 0.3394, 0.1701, 0.9983], ["Ga", 0.5043, 0.4967, 0.9975], ["Ga", 0.6605, 0.8281, 0.9977], ["Ga", 0.4924, 0.9966, 0.9985], ["Ga", 0.6799, 0.3303, 0.0007], ["Ga", 0.8297, 0.6717, 0.9989], ["Ga", 0.8324, 0.1604, 0.999], ["N", 0.1697, 0.6735, 0.0136], ["N", 0.3293, 0.0007, 0.0132], ["N", 0.1701, 0.169, 0.0136], ["N", 0.335, 0.4983, 0.0127], ["N", 0.4992, 0.8347, 0.014], ["N", 0.5076, 0.333, 0.0131], ["N", 0.6621, 0.665, 0.0134], ["N", 0.8289, 0.9931, 0.0145], ["N", 0.665, 0.1567, 0.0139], ["N", 0.8368, 0.5074, 0.0136], ["N", 0.9999, 0.8321, 0.0145], ["N", 0.9966, 0.3334, 0.0135], ["Ga", 0.1658, 0.6681, 0.0554], ["Ga", 0.3328, 0.0, 0.0543], ["Ga", 0.1701, 0.1691, 0.0558], ["Ga", 0.3346, 0.4988, 0.0551], ["Ga", 0.5017, 0.8357, 0.0554], ["Ga", 0.5016, 0.3336, 0.0543], ["Ga", 0.6659, 0.6664, 0.0544], ["Ga", 0.83, 0.999, 0.0559], ["Ga", 0.666, 0.1649, 0.0548], ["Ga", 0.8333, 0.5011, 0.0548], ["Ga", 0.0, 0.8303, 0.0559], ["Ga", 0.9988, 0.3332, 0.0547], ["N", 0.0, 0.5, 0.0688], ["N", 0.1667, 0.8333, 0.0688], ["N", 0.0, 0.0, 0.0688], ["N", 0.1667, 0.3333, 0.0688], ["N", 0.3333, 0.6667, 0.0688], ["N", 0.3333, 0.1667, 0.0688], ["N", 0.5, 0.5, 0.0688], ["N", 0.6667, 0.8333, 0.0688], ["N", 0.5, 0.0, 0.0688], ["N", 0.6667, 0.3333, 0.0688], ["N", 0.8333, 0.6667, 0.0688], ["N", 0.8333, 0.1667, 0.0688], ["Ga", 0.0, 0.5, 0.1105], ["Ga", 0.1667, 0.8333, 0.1105], ["Ga", 0.0, 0.0, 0.1105], ["Ga", 0.1667, 0.3333, 0.1105], ["Ga", 0.3333, 0.6667, 0.1105], ["Ga", 0.3333, 0.1667, 0.1105], ["Ga", 0.5, 0.5, 0.1105], ["Ga", 0.6667, 0.8333, 0.1105], ["Ga", 0.5, 0.0, 0.1105], ["Ga", 0.6667, 0.3333, 0.1105], ["Ga", 0.8333, 0.6667, 0.1105], ["Ga", 0.8333, 0.1667, 0.1105], ["N", 0.1667, 0.6667, 0.1241], ["N", 0.3333, 1.0, 0.1241], ["N", 0.1667, 0.1667, 0.1241], ["N", 0.3333, 0.5, 0.1241], ["N", 0.5, 0.8333, 0.1241], ["N", 0.5, 0.3333, 0.1241], ["N", 0.6667, 0.6667, 0.1241], ["N", 0.8333, 1.0, 0.1241], ["N", 0.6667, 0.1667, 0.1241], ["N", 0.8333, 0.5, 0.1241], ["N", 0.0, 0.8333, 0.1241], ["N", 1.0, 0.3333, 0.1241], ["Ga", 0.1667, 0.6667, 0.1657], ["Ga", 0.3333, 1.0, 0.1657], ["Ga", 0.1667, 0.1667, 0.1657], ["Ga", 0.3333, 0.5, 0.1657], ["Ga", 0.5, 0.8333, 0.1657], ["Ga", 0.5, 0.3333, 0.1657], ["Ga", 0.6667, 0.6667, 0.1657], ["Ga", 0.8333, 1.0, 0.1657], ["Ga", 0.6667, 0.1667, 0.1657], ["Ga", 0.8333, 0.5, 0.1657], ["Ga", 0.0, 0.8333, 0.1657], ["Ga", 1.0, 0.3333, 0.1657], ["N", 0.0, 0.5, 0.1793], ["N", 0.1667, 0.8333, 0.1793], ["N", 0.0, 0.0, 0.1793], ["N", 0.1667, 0.3333, 0.1793], ["N", 0.3333, 0.6667, 0.1793], ["N", 0.3333, 0.1667, 0.1793], ["N", 0.5, 0.5, 0.1793], ["N", 0.6667, 0.8333, 0.1793], ["N", 0.5, 0.0, 0.1793], ["N", 0.6667, 0.3333, 0.1793], ["N", 0.8333, 0.6667, 0.1793], ["N", 0.8333, 0.1667, 0.1793], ["Ga", 0.0, 0.5, 0.2209], ["Ga", 0.1667, 0.8333, 0.2209], ["Ga", 0.0, 0.0, 0.2209], ["Ga", 0.1667, 0.3333, 0.2209], ["Ga", 0.3333, 0.6667, 0.2209], ["Ga", 0.3333, 0.1667, 0.2209], ["Ga", 0.5, 0.5, 0.2209], ["Ga", 0.6667, 0.8333, 0.2209], ["Ga", 0.5, 0.0, 0.2209], ["Ga", 0.6667, 0.3333, 0.2209], ["Ga", 0.8333, 0.6667, 0.2209], ["Ga", 0.8333, 0.1667, 0.2209], ["N", 0.1667, 0.6667, 0.2346], ["N", 0.3333, 1.0, 0.2346], ["N", 0.1667, 0.1667, 0.2346], ["N", 0.3333, 0.5, 0.2346], ["N", 0.5, 0.8333, 0.2346], ["N", 0.5, 0.3333, 0.2346], ["N", 0.6667, 0.6667, 0.2346], ["N", 0.8333, 1.0, 0.2346], ["N", 0.6667, 0.1667, 0.2346], ["N", 0.8333, 0.5, 0.2346], ["N", 0.0, 0.8333, 0.2346], ["N", 1.0, 0.3333, 0.2346], ["H", 0.3333, 1.0, 0.2563], ["H", 0.1667, 0.1667, 0.2563], ["H", 0.3333, 0.5, 0.2563], ["H", 0.5, 0.8333, 0.2563], ["H", 0.6667, 0.6667, 0.2563], ["H", 0.6667, 0.1667, 0.2563], ["H", 0.8333, 0.5, 0.2563], ["H", 0.0, 0.8333, 0.2563], ["H", 1.0, 0.3333, 0.2563], ["O", 0.561, 0.1825, 0.8412], ["Y", 0.9626, 0.5816, 0.7064], ["Y", 0.29, 0.6859, 0.9029], ["Y", 0.9443, 0.6317, 0.9332], ["La", 0.4604, 0.9108, 0.7251], ["La", 0.4078, 0.3671, 0.7996], ["O", 0.6709, 0.7033, 0.8642], ["La", 0.6587, 0.6556, 0.7382], ["O", 0.7341, 0.4969, 0.9147], ["O", 0.8933, 0.2494, 0.8293], ["O", 0.1372, 0.3261, 0.8953], ["La", 0.3522, 0.5688, 0.6679], ["Y", 0.308, 0.005, 0.93], ["O", 0.3551, 0.1892, 0.9596], ["O", 0.5222, 0.8707, 0.8931], ["O", 0.1473, 0.3526, 0.6377], ["O", 0.8347, 0.714, 0.961], ["O", 0.185, 0.1044, 0.913], ["O", 0.8117, 0.5699, 0.6709], ["O", 0.1371, 0.852, 0.9589], ["Y", 0.3398, 0.3137, 0.7296], ["O", 0.9338, 0.1084, 0.7773], ["O", 0.2604, 0.6156, 0.8603], ["O", 0.7558, 0.7945, 0.783], ["O", 0.7073, 0.3344, 0.6351], ["O", 0.6221, 0.1484, 0.7774], ["O", 0.7922, 0.1281, 0.6352], ["O", 0.1614, 0.3536, 0.751], ["O", 0.1728, 0.5689, 0.7932], ["O", 0.0161, 0.0023, 0.6375], ["La", 0.0321, 0.9107, 0.7276], ["O", 0.5698, 0.9171, 0.831], ["O", 0.5779, 0.4202, 0.7174], ["La", 0.9781, 0.3371, 0.9358], ["O", 0.6284, 0.8198, 0.9601], ["O", 0.5051, 0.5169, 0.6371], ["La", 0.9779, 0.9593, 0.9356], ["O", 0.9505, 0.182, 0.685], ["O", 0.6948, 0.0049, 0.7278], ["O", 0.8541, 0.128, 0.9618], ["O", 0.4588, 0.9795, 0.9603], ["O", 0.4446, 0.5081, 0.7571], ["O", 0.1216, 0.5687, 0.6752], ["La", 0.7267, 0.9677, 0.674], ["Y", 0.7463, 0.3154, 0.8142], ["Y", 0.1601, 0.1844, 0.665], ["O", 0.0509, 0.5592, 0.9014], ["O", 0.9756, 0.9851, 0.8481], ["Y", 0.2316, 0.7914, 0.6625], ["O", 0.8926, 0.3918, 0.7744], ["O", 0.3366, 0.7159, 0.6327], ["O", 0.8492, 0.4645, 0.8518], ["O", 0.6702, 0.4574, 0.7879], ["O", 0.0332, 0.5362, 0.9623], ["O", 0.7168, 0.8165, 0.6371], ["La", 0.4238, 0.5227, 0.8643], ["O", 0.2809, 0.8665, 0.8322], ["O", 0.4524, 0.9213, 0.6784], ["Y", 0.5731, 0.3254, 0.9389], ["O", 0.8289, 0.348, 0.7085], ["Y", 0.2905, 0.5886, 0.7518], ["La", 0.6512, 0.0256, 0.9306], ["O", 0.4214, 0.2195, 0.7602], ["Y", 0.0564, 0.3312, 0.797], ["La", 0.6825, 0.9686, 0.7854], ["Y", 0.358, 0.7167, 0.8185], ["La", 0.0486, 0.7336, 0.8624], ["Y", 0.0204, 0.639, 0.7766], ["O", 0.1414, 0.8887, 0.7698], ["O", 0.5195, 0.1476, 0.9068], ["La", 0.5735, 0.3897, 0.6667], ["O", 0.5118, 0.4783, 0.9589], ["O", 0.3402, 0.3747, 0.6851], ["La", 0.1798, 0.1653, 0.8632], ["O", 0.7931, 0.927, 0.9116], ["O", 0.5512, 0.4289, 0.8405], ["Y", 0.2981, 0.3423, 0.9285], ["O", 0.9721, 0.7962, 0.9043], ["O", 0.075, 0.811, 0.6896], ["O", 0.8737, 0.6427, 0.7418], ["O", 0.2477, 0.1204, 0.8158], ["Y", 0.9926, 0.3782, 0.8678], ["O", 0.1722, 0.118, 0.7089], ["O", 0.2067, 0.3438, 0.8309], ["Y", 0.9017, 0.784, 0.6589], ["La", 0.0109, 0.9554, 0.8006], ["Y", 0.6339, 0.354, 0.8745], ["La", 0.9194, 0.3447, 0.6592], ["Y", 0.7072, 0.6337, 0.8193], ["O", 0.8251, 0.8427, 0.6974], ["La", 0.7488, 0.9365, 0.8645], ["O", 0.3399, 0.1857, 0.6396], ["O", 0.4788, 0.6059, 0.816], ["O", 0.3969, 0.5745, 0.9151], ["Y", 0.454, 0.9855, 0.8643], ["O", 0.1394, 0.6489, 0.737], ["O", 0.9441, 0.7216, 0.8162], ["La", 0.3714, 0.0283, 0.7931], ["O", 0.1562, 0.3251, 0.9616], ["O", 0.8313, 0.2272, 0.8969], ["O", 0.7281, 0.3172, 0.9638], ["O", 0.0766, 0.7663, 0.631], ["La", 0.6399, 0.6714, 0.9246], ["O", 0.2626, 0.8685, 0.8928], ["O", 0.4314, 0.8165, 0.7728], ["La", 0.9229, 0.2238, 0.7327], ["O", 0.4416, 0.6913, 0.7136], ["O", 0.4569, 0.3651, 0.8972], ["Y", 0.6688, 0.3409, 0.7505]]}, "definitions": "The barrier for holes is the channel's valence edge less the insulator's, and that for electrons is the insulator's conduction edge less the channel's. By our own rule, the glass's valence edge passes over one filled level for every 20 anions, which in oxides usually puts it 0.2 to 0.7 eV under the highest, and with nitrogen can put it further. Its conduction edge passes over up to as many empty levels that are spread over fewer than ten atoms.", "notes_on_the_results": {"known_limit": "Against 12 measured cases on GaN and SiC, ten of this method's conduction edges were within about 0.8 eV, as often high as low. MgO's was about 3 eV too low, and that of an oxide of Al and Ti 1.5 eV too high. So a change in the barrier for electrons between insulators was no better than predicting none. "}, "run_times": ["r²SCAN and HSE06 on the channel's crystal (4 atoms): 11 s on 16 vCPUs (Intel Xeon).", "melt, quench and vibrations of the glass with PET-MAD, 6 runs (95 atoms): 1,310 to 1,797 s each on 4 vCPUs (AMD EPYC).", "r²SCAN relaxation of the glass in the DFT code, 6 runs (95 atoms): 314 to 618 s each on 16 vCPUs (AMD EPYC, Intel Xeon).", "levels of the glass in the DFT code, once with HSE06 and twice with dielectric-dependent PBE0, 6 runs (95 atoms): 247 to 301 s each on 16 vCPUs (AMD EPYC).", "melt and quench of the insulator on the channel with PET-MAD, 10 runs (277 atoms): 703 to 1,420 s each on 16 vCPUs (AMD EPYC, Intel Xeon).", "r²SCAN relaxation of the stack in the DFT code, 10 runs (367 atoms): 525 to 2,185 s each on 16 vCPUs (AMD EPYC, Intel Xeon)."]}